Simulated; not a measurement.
{"formula": "Cs2Pb2Se3", "space_group": "C2/c", "property": "Bader charges", "method": {"name": "r²SCAN+rVV10, with Bader's analysis of the density", "program": "our DFT code", "known_error": "In our tests on over 100 crystals, our DFT code's and VASP's mean charges of an element differed by 0.01 e in the median, and by about 0.3 e at most, in perchlorates, where our DFT code's match a calculation with all the electrons."}, "notes": ["A Bader charge is not an oxidation state: in a salt it's usually smaller, and in an alloy it also counts how the atoms share the space.", "Our own script averages the atoms' charges, and gives any maximum of the density on a bond between two like atoms of a non-metal or metalloid to those atoms.", "The values leave out spin–orbit coupling.", "The remaining notes are on the crystal's structure and ground state.", "Without spin–orbit coupling, the gap in r²SCAN+rVV10 of a compound of Pb, Bi or Po can be far wider than the real one, as it is in PbTe and Bi₂Te₃.", "With spin–orbit coupling a gap in r²SCAN+rVV10 is usually too narrow, so it needn't be nearer the real one than the gap without."], "structure": {"cell": {"a": 13.616, "b": 9.773, "c": 7.951, "beta": 105.76}, "sites": [["Cs", "8f", 0.0946, 0.1967, 0.0418], ["Pb", "8f", 0.1723, 0.4242, 0.545], ["Se", "4e", 0, 0.483, 0.25], ["Se", "8f", 0.1735, 0.1513, 0.6449]], "relaxed_in": "r²SCAN+rVV10", "starting_structure": "a calculated one from the Open Quantum Materials Database"}, "values": {"mean_charges_e": {"Cs": 0.77, "Pb": 0.8, "Se": -1.05}, "mean_basin_volumes_Å3": {"Cs": 38.6, "Pb": 29.4, "Se": 38.8}}, "ground_state": {"method": "r²SCAN+rVV10", "program": "our DFT code", "energy_above_hull_meV_per_atom": 1, "magnetic_order": "none"}, "run_times": {"this_property": ["Our DFT code, r²SCAN+rVV10 single point with Bader charges (14 atoms, 80 k-points): 11 s on 16 vCPUs (AMD EPYC)."]}}